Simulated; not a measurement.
{"series": "Light impurities in Ta₂AlC, between the sites", "what_changes": "the guest", "about": "These values are gathered from the members' own records, and the series may have further members that aren't given here. A pair of members is compared in the methods that have both. The methods disagree on it if two put it in opposite orders, each by more than any stated margin, and it's otherwise too close to tell if one is within that margin. Signs are counted likewise. A percentage is null where the mean size is within the margin. Agreement between methods doesn't show that they're right.", "quantities": [{"quantity": "the static solution energy from the guest's element, in eV", "methods_and_checks": ["Calculated in VASP, in an ideal crystal, at r²SCAN's structures, which began from learned potentials' searches. The other methods are single points. We found no sound measurement for this sort of guest and host, so these values are unchecked."], "members": [{"member": "H", "note": "The guest's element is taken as H₂ gas.", "r²SCAN": 0.39, "r²SCAN+rVV10": 0.34, "PBEsol": 0.18, "RPBE": 0.54}, {"member": "B", "note": "The guest's element is taken as α-rhombohedral B. In its lowest form the guest has taken a host atom's site, and pushed that atom out. In the lowest interstitial at least one of the host's atoms has left its own site, which may take a high barrier. The values assume that such an atom stays near, though it may go off altogether and leave the guest with a vacancy. By the quicker settings, the guest in the undisturbed crystal lies about 0.5 eV higher, and would have a higher solution energy, a stronger binding to vacancies and perhaps a lower barrier, by up to that much. Its own record lists a doubt.", "r²SCAN": 0.93, "r²SCAN+rVV10": 0.96, "PBEsol": 1.17, "RPBE": 0.96}, {"member": "N", "note": "The guest's element is taken as N₂ gas.", "r²SCAN": -1.6, "r²SCAN+rVV10": -1.74, "PBEsol": -1.57, "RPBE": -0.94}, {"member": "F", "note": "The guest's element is taken as F₂ gas.", "r²SCAN": -2.38, "r²SCAN+rVV10": -2.47, "PBEsol": -2.17, "RPBE": -1.74}, {"member": "Cl", "note": "The guest's element is taken as Cl₂ gas.", "r²SCAN": 2.14, "r²SCAN+rVV10": 1.96, "PBEsol": 1.93, "RPBE": 2.53}], "agreement": {"margin": 0.03, "all methods": {"on_each_member's_sign": {"agree": 5, "disagree": 0}, "on_each_pair's_order": {"agree": 10, "disagree": 0}}, "r²SCAN+rVV10 against r²SCAN": {"on_each_member's_sign": {"agree": 5, "disagree": 0}, "on_each_pair's_order": {"agree": 10, "disagree": 0}, "mean_difference": -0.086, "mean_absolute_difference_as_percent_of_the_mean_size": 6.6, "mean_absolute_difference_in_changes_between_members_as_percent_of_their_mean_size": 4.4}, "PBEsol against r²SCAN": {"on_each_member's_sign": {"agree": 5, "disagree": 0}, "on_each_pair's_order": {"agree": 10, "disagree": 0}, "mean_difference": 0.012, "mean_absolute_difference_as_percent_of_the_mean_size": 12.1, "mean_absolute_difference_in_changes_between_members_as_percent_of_their_mean_size": 11.4}, "RPBE against r²SCAN": {"on_each_member's_sign": {"agree": 5, "disagree": 0}, "on_each_pair's_order": {"agree": 10, "disagree": 0}, "mean_difference": 0.374, "mean_absolute_difference_as_percent_of_the_mean_size": 25.1, "mean_absolute_difference_in_changes_between_members_as_percent_of_their_mean_size": 15.1}}}, {"quantity": "the static migration barrier in the easiest direction, in eV", "methods_and_checks": [{"for": ["H"], "about": "Calculated in VASP, in an ideal crystal, at r²SCAN's structures, which began from learned potentials' searches. The other methods are single points. A check against measurements of hydrogen in compounds had too few cases for a verdict."}, {"for": ["B", "N"], "about": "Calculated in VASP, in an ideal crystal, at r²SCAN's structures, which began from learned potentials' searches. The other methods are single points. A check against measurements of B, C, N or O in compounds had too few cases for a verdict."}, {"for": ["F", "Cl"], "about": "Calculated in VASP, in an ideal crystal, at r²SCAN's structures, which began from learned potentials' searches. The other methods are single points. We found no sound measurement for this sort of guest and host, so these values are unchecked."}], "members": [{"member": "H", "r²SCAN": 0.48, "r²SCAN+rVV10": 0.49, "PBEsol": 0.5, "RPBE": 0.43}, {"member": "B", "note": "In its lowest form the guest has taken a host atom's site, and pushed that atom out. In the lowest interstitial at least one of the host's atoms has left its own site, which may take a high barrier. The values assume that such an atom stays near, though it may go off altogether and leave the guest with a vacancy. By the quicker settings, the guest in the undisturbed crystal lies about 0.5 eV higher, and would have a higher solution energy, a stronger binding to vacancies and perhaps a lower barrier, by up to that much. With vacancies in equilibrium, r²SCAN has at most about 10^-5 of the guests as interstitials at 400 °C. Its own record lists a doubt.", "r²SCAN": 1.39, "r²SCAN+rVV10": 1.34, "PBEsol": 1.09, "RPBE": 1.29}, {"member": "N", "note": "Its own record lists a doubt.", "r²SCAN": 2.78, "r²SCAN+rVV10": 2.8, "PBEsol": 2.62, "RPBE": 2.51}, {"member": "F", "note": "Its own record lists a doubt.", "r²SCAN": 1.56, "r²SCAN+rVV10": 1.56, "PBEsol": 1.46, "RPBE": 1.38}, {"member": "Cl", "r²SCAN": 2.43, "r²SCAN+rVV10": 2.43, "PBEsol": 2.17, "RPBE": 2.18}], "agreement": {"margin": 0.03, "all methods": {"on_each_member's_sign": {"agree": 5, "disagree": 0}, "on_each_pair's_order": {"agree": 10, "disagree": 0}}, "r²SCAN+rVV10 against r²SCAN": {"on_each_member's_sign": {"agree": 5, "disagree": 0}, "on_each_pair's_order": {"agree": 10, "disagree": 0}, "mean_difference": -0.004, "mean_absolute_difference_as_percent_of_the_mean_size": 0.9, "mean_absolute_difference_in_changes_between_members_as_percent_of_their_mean_size": 2.7}, "PBEsol against r²SCAN": {"on_each_member's_sign": {"agree": 5, "disagree": 0}, "on_each_pair's_order": {"agree": 10, "disagree": 0}, "mean_difference": -0.16, "mean_absolute_difference_as_percent_of_the_mean_size": 9.7, "mean_absolute_difference_in_changes_between_members_as_percent_of_their_mean_size": 14.2}, "RPBE against r²SCAN": {"on_each_member's_sign": {"agree": 5, "disagree": 0}, "on_each_pair's_order": {"agree": 10, "disagree": 0}, "mean_difference": -0.17, "mean_absolute_difference_as_percent_of_the_mean_size": 9.8, "mean_absolute_difference_in_changes_between_members_as_percent_of_their_mean_size": 10.5}}}, {"quantity": "log₁₀ of a lone interstitial's diffusivity in m²/s, in the fastest direction at 400 °C, by transition-state theory with the guest's own vibrations", "methods_and_checks": [{"for": ["H"], "about": "Calculated in VASP, in an ideal crystal, at r²SCAN's structures, which began from learned potentials' searches. The other methods are single points. A check against measurements of hydrogen in compounds had too few cases for a verdict."}, {"for": ["B", "N"], "about": "Calculated in VASP, in an ideal crystal, at r²SCAN's structures, which began from learned potentials' searches. The other methods are single points. A check against measurements of B, C, N or O in compounds had too few cases for a verdict."}, {"for": ["F", "Cl"], "about": "Calculated in VASP, in an ideal crystal, at r²SCAN's structures, which began from learned potentials' searches. The other methods are single points. We found no sound measurement for this sort of guest and host, so these values are unchecked."}], "members": [{"member": "H", "r²SCAN": -10.2, "r²SCAN+rVV10": -10.3, "PBEsol": -10.2, "RPBE": -9.8}, {"member": "B", "note": "In its lowest form the guest has taken a host atom's site, and pushed that atom out. In the lowest interstitial at least one of the host's atoms has left its own site, which may take a high barrier. The values assume that such an atom stays near, though it may go off altogether and leave the guest with a vacancy. By the quicker settings, the guest in the undisturbed crystal lies about 0.5 eV higher, and would have a higher solution energy, a stronger binding to vacancies and perhaps a lower barrier, by up to that much. With vacancies in equilibrium, r²SCAN has at most about 10^-5 of the guests as interstitials at 400 °C. Its own record lists a doubt.", "r²SCAN": -16.9, "r²SCAN+rVV10": -16.6, "PBEsol": -14.7, "RPBE": -16.2}, {"member": "N", "note": "Its own record lists a doubt.", "r²SCAN": -26.6, "r²SCAN+rVV10": -26.7, "PBEsol": -25.4, "RPBE": -24.6}, {"member": "F", "note": "Its own record lists a doubt.", "r²SCAN": -18.1, "r²SCAN+rVV10": -18.1, "PBEsol": -17.4, "RPBE": -16.8}, {"member": "Cl", "r²SCAN": -24.1, "r²SCAN+rVV10": -24.0, "PBEsol": -22.1, "RPBE": -22.1}], "agreement": {"margin": 0.3, "all methods": {"on_each_member's_sign": {"agree": 5, "disagree": 0}, "on_each_pair's_order": {"agree": 10, "disagree": 0}}, "r²SCAN+rVV10 against r²SCAN": {"on_each_member's_sign": {"agree": 5, "disagree": 0}, "on_each_pair's_order": {"agree": 10, "disagree": 0}, "mean_difference": 0.04, "mean_absolute_difference_as_percent_of_the_mean_size": 0.6, "mean_absolute_difference_in_changes_between_members_as_percent_of_their_mean_size": 2.5}, "PBEsol against r²SCAN": {"on_each_member's_sign": {"agree": 5, "disagree": 0}, "on_each_pair's_order": {"agree": 10, "disagree": 0}, "mean_difference": 1.22, "mean_absolute_difference_as_percent_of_the_mean_size": 6.4, "mean_absolute_difference_in_changes_between_members_as_percent_of_their_mean_size": 14.2}, "RPBE against r²SCAN": {"on_each_member's_sign": {"agree": 5, "disagree": 0}, "on_each_pair's_order": {"agree": 10, "disagree": 0}, "mean_difference": 1.28, "mean_absolute_difference_as_percent_of_the_mean_size": 6.7, "mean_absolute_difference_in_changes_between_members_as_percent_of_their_mean_size": 11.3}}}]}